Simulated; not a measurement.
{"material": "amorphous Si₀.₈B₀.₂O₁.₉ on GaN", "family": "amorphous insulators on GaN and silicon carbide", "design": {"channel": "GaN", "host": "Si", "guest": "B", "share": 0.2, "nitrogen": 0}, "what": "one cell of amorphous Si₀.₈B₀.₂O₁.₉", "formula": "B8O76Si32", "method": "Quenched from the melt with the learned potential PET-MAD, which also gave the vibrations, and relaxed with its cell in r²SCAN (our DFT code). The gap with vibrations is from one snapshot, so its difference from the gap at rest is noisy. A gap is at Γ. It passes over one filled level for every 20 anions, and up to as many empty ones that are spread over fewer than ten atoms. The optical permittivity is from r²SCAN in VASP.", "check_against_measurements": {"summary": "Barriers for holes were compared with 18 photoemission values from three groups, mostly of simple oxides on GaN. A change of insulator within one group's values was 0.63 eV off, against 1.03 eV for predicting no change, but among the metal oxides alone it was hardly better than predicting no change. Barriers for electrons failed the same check (1.6 eV off, no better than no change), and oxynitrides, the interface's own dipole and the other properties are unchecked.", "properties": {"barrier for holes": {"bar": "missed, with an error in a change of 0.63 eV, where 0.5 was allowed and predicting no change gives 1.03", "least_change_taken_as_resolved": "0.65 eV"}}, "failed": {"barrier for electrons": "an error in a change of 1.63 eV, against a bar of 0.50 and 1.60 for predicting no change"}}, "known_limit": "Against 12 measured cases on GaN and SiC, ten of this method's conduction edges were within about 0.8 eV, as often high as low. MgO's was about 3 eV too low, and that of an oxide of Al and Ti 1.5 eV too high. So a change in the barrier for electrons between insulators was no better than predicting none.", "caveats": ["By our own rule, a cell is partly crystallised if its cations' strongest Bragg peak is over half a perfect crystal's. Glassy ones have 0.15 to 0.4 of it, and some lie between.", "The hybrid's gaps of these glasses can miss those of real films by about 2 eV either way. Silica's is 9.9 eV against a measured 8.9 (Afanas'ev and Stesmans, 2000), and MgO's barriers on GaN are 2.3 eV for holes and 0.1 for electrons, against a measured 1.2 and 2.8 (Supardan and colleagues, 2019)."], "quench_ps": 14.1, "partly_crystallised": false, "density_g_cm3": 2.119, "optical_permittivity_zz": 2.115, "gap_ev": {"r2scan": 6.425, "hse06": 7.514, "dielectric_dependent_pbe0": 10.587, "dielectric_dependent_pbe0_with_vibrations": 10.153}, "cations": {"B": {"anions_around": 2.875, "median_bond_angstrom": 1.367}, "Si": {"anions_around": 4.0, "median_bond_angstrom": 1.616}}, "largest_force_left_ev_angstrom": 0.032, "structure_from_learned_potential": {"lattice_angstrom": [[11.989, 0.0, 0.0], [0.0, 11.989, 0.0], [0.0, 0.0, 11.989]], "sites_fractional": [["O", 0.5416, 0.7412, 0.0103], ["O", 0.1741, 0.4439, 0.8442], ["O", 0.652, 0.8123, 0.8304], ["O", 0.1765, 0.5186, 0.54], ["Si", 0.0781, 0.4354, 0.5798], ["O", 0.4861, 0.2805, 0.7039], ["O", 0.4677, 0.1175, 0.851], ["Si", 0.9608, 0.8925, 0.0552], ["Si", 0.059, 0.5109, 0.8206], ["Si", 0.6946, 0.9007, 0.7358], ["O", 0.9732, 0.059, 0.8131], ["B", 0.658, 0.5849, 0.7245], ["Si", 0.2587, 0.7845, 0.2329], ["O", 0.6514, 0.0237, 0.7755], ["Si", 0.634, 0.8247, 0.4893], ["O", 0.8947, 0.4029, 0.2928], ["Si", 0.8746, 0.4547, 0.4159], ["Si", 0.7047, 0.5464, 0.9545], ["Si", 0.1993, 0.3195, 0.8918], ["Si", 0.9616, 0.4328, 0.1805], ["O", 0.0725, 0.6427, 0.8453], ["O", 0.9323, 0.7956, 0.3591], ["O", 0.1973, 0.3275, 0.0253], ["O", 0.5215, 0.7569, 0.4614], ["Si", 0.0623, 0.8156, 0.3862], ["Si", 0.1216, 0.7497, 0.7783], ["O", 0.4061, 0.2832, 0.4917], ["O", 0.9358, 0.5591, 0.1447], ["O", 0.9223, 0.3473, 0.0832], ["O", 0.6191, 0.2963, 0.0975], ["O", 0.2812, 0.9802, 0.9422], ["B", 0.0449, 0.2237, 0.5974], ["O", 0.762, 0.4034, 0.4701], ["O", 0.2306, 0.7978, 0.8392], ["O", 0.0309, 0.8486, 0.7708], ["O", 0.2574, 0.6521, 0.2023], ["Si", 0.3151, 0.9029, 0.8366], ["Si", 0.216, 0.9565, 0.0577], ["O", 0.0243, 0.4872, 0.6927], ["O", 0.2404, 0.0641, 0.5361], ["O", 0.8039, 0.0352, 0.3471], ["O", 0.1054, 0.2306, 0.853], ["O", 0.8716, 0.5883, 0.4107], ["O", 0.7848, 0.6889, 0.2368], ["O", 0.232, 0.2665, 0.2282], ["Si", 0.5878, 0.0661, 0.8874], ["O", 0.6887, 0.276, 0.3135], ["O", 0.7054, 0.9331, 0.225], ["O", 0.1068, 0.7065, 0.4507], ["O", 0.6447, 0.8611, 0.6183], ["O", 0.0941, 0.4263, 0.1967], ["O", 0.3484, 0.8072, 0.331], ["Si", 0.8833, 0.3699, 0.9561], ["Si", 0.9327, 0.9306, 0.8119], ["O", 0.5222, 0.3149, 0.924], ["O", 0.542, 0.4049, 0.4126], ["Si", 0.8304, 0.7064, 0.3636], ["O", 0.0795, 0.9285, 0.459], ["O", 0.8941, 0.9035, 0.9385], ["O", 0.3185, 0.2803, 0.8461], ["O", 0.4373, 0.8478, 0.8467], ["B", 0.4527, 0.1686, 0.2665], ["Si", 0.2084, 0.3732, 0.1509], ["O", 0.7043, 0.5788, 0.8225], ["B", 0.5142, 0.6341, 0.04], ["O", 0.6375, 0.94, 0.4178], ["O", 0.1346, 0.8232, 0.2722], ["O", 0.9162, 0.9845, 0.1441], ["O", 0.159, 0.7065, 0.6576], ["O", 0.9793, 0.4222, 0.4911], ["O", 0.6152, 0.2381, 0.5257], ["O", 0.8893, 0.2551, 0.8856], ["O", 0.4501, 0.0941, 0.5944], ["O", 0.3191, 0.6824, 0.5083], ["Si", 0.6567, 0.2142, 0.199], ["Si", 0.4473, 0.2502, 0.8298], ["Si", 0.1277, 0.0549, 0.4636], ["Si", 0.3908, 0.7848, 0.4574], ["O", 0.9671, 0.2303, 0.6813], ["O", 0.3752, 0.8951, 0.5322], ["B", 0.3294, 0.5778, 0.1537], ["Si", 0.551, 0.8369, 0.918], ["O", 0.4458, 0.2798, 0.2966], ["B", 0.4577, 0.3275, 0.3993], ["O", 0.1498, 0.0948, 0.3371], ["Si", 0.2362, 0.1334, 0.2422], ["O", 0.1237, 0.3076, 0.5904], ["O", 0.3636, 0.099, 0.2743], ["O", 0.5798, 0.5469, 0.0056], ["B", 0.5994, 0.2622, 0.9907], ["Si", 0.807, 0.0261, 0.2082], ["O", 0.2855, 0.8618, 0.1255], ["Si", 0.8571, 0.6653, 0.1247], ["O", 0.0399, 0.1362, 0.5258], ["O", 0.7581, 0.4223, 0.9583], ["O", 0.0911, 0.9121, 0.0317], ["O", 0.6512, 0.1664, 0.952], ["O", 0.4239, 0.6179, 0.1053], ["O", 0.7779, 0.6386, 0.0189], ["O", 0.206, 0.0718, 0.1264], ["Si", 0.983, 0.1928, 0.8098], ["O", 0.763, 0.1418, 0.1568], ["O", 0.5509, 0.1306, 0.224], ["O", 0.9378, 0.769, 0.1005], ["Si", 0.1918, 0.6529, 0.5396], ["Si", 0.3456, 0.0078, 0.5976], ["B", 0.7105, 0.9657, 0.3368], ["O", 0.7377, 0.7511, 0.4478], ["O", 0.3066, 0.4661, 0.1549], ["O", 0.5742, 0.9601, 0.9708], ["Si", 0.4904, 0.2231, 0.5814], ["O", 0.6173, 0.5905, 0.6316], ["O", 0.8288, 0.9073, 0.7296], ["O", 0.3081, 0.9757, 0.7235], ["O", 0.9626, 0.4642, 0.9016], ["Si", 0.6555, 0.3314, 0.4324]]}, "structure_after_r2scan": {"lattice_angstrom": [[12.141, -0.252, 0.255], [-0.252, 11.853, -0.366], [0.255, -0.366, 12.006]], "sites_fractional": [["O", 0.4972, 0.7337, 0.9957], ["O", 0.1717, 0.4295, 0.8462], ["O", 0.6302, 0.8038, 0.8283], ["O", 0.1862, 0.5061, 0.5226], ["Si", 0.0821, 0.4258, 0.5617], ["O", 0.4944, 0.2834, 0.7249], ["O", 0.4648, 0.1129, 0.8557], ["Si", 0.9561, 0.8966, 0.0527], ["Si", 0.0646, 0.4969, 0.8143], ["Si", 0.6842, 0.8929, 0.7402], ["O", 0.968, 0.0433, 0.8008], ["B", 0.717, 0.6044, 0.7227], ["Si", 0.2724, 0.7916, 0.2193], ["O", 0.654, 0.0192, 0.7907], ["Si", 0.6348, 0.8379, 0.4891], ["O", 0.8805, 0.4229, 0.2908], ["Si", 0.8743, 0.4648, 0.4217], ["Si", 0.7196, 0.5478, 0.9397], ["Si", 0.1954, 0.3097, 0.8987], ["Si", 0.9533, 0.4426, 0.1781], ["O", 0.08, 0.6325, 0.8352], ["O", 0.9456, 0.7924, 0.3635], ["O", 0.1923, 0.3254, 0.0323], ["O", 0.5261, 0.7679, 0.4445], ["Si", 0.0761, 0.7979, 0.3824], ["Si", 0.1172, 0.7413, 0.7647], ["O", 0.4122, 0.2898, 0.5193], ["O", 0.9463, 0.5703, 0.1409], ["O", 0.9068, 0.3565, 0.0795], ["O", 0.6171, 0.3088, 0.1119], ["O", 0.2738, 0.99, 0.9418], ["B", 0.0461, 0.209, 0.5974], ["O", 0.767, 0.4079, 0.4837], ["O", 0.2139, 0.8087, 0.8297], ["O", 0.017, 0.8254, 0.7537], ["O", 0.293, 0.6665, 0.1665], ["Si", 0.3045, 0.9116, 0.8307], ["Si", 0.2095, 0.9632, 0.0582], ["O", 0.0392, 0.471, 0.6847], ["O", 0.2528, 0.0684, 0.5325], ["O", 0.8087, 0.0582, 0.3437], ["O", 0.1023, 0.214, 0.8624], ["O", 0.8685, 0.5996, 0.4339], ["O", 0.7895, 0.6792, 0.2519], ["O", 0.2146, 0.2743, 0.2414], ["Si", 0.5779, 0.0632, 0.8972], ["O", 0.6851, 0.2835, 0.3227], ["O", 0.7081, 0.9388, 0.2326], ["O", 0.1106, 0.6853, 0.4387], ["O", 0.6299, 0.8674, 0.6216], ["O", 0.0804, 0.426, 0.1989], ["O", 0.3566, 0.8184, 0.32], ["Si", 0.8772, 0.3646, 0.9504], ["Si", 0.9259, 0.9121, 0.8044], ["O", 0.5101, 0.3128, 0.9484], ["O", 0.548, 0.4122, 0.4374], ["Si", 0.8357, 0.7106, 0.3755], ["O", 0.1089, 0.9087, 0.4612], ["O", 0.8973, 0.891, 0.9344], ["O", 0.3155, 0.2708, 0.8542], ["O", 0.4214, 0.8521, 0.8353], ["B", 0.4421, 0.1818, 0.2752], ["Si", 0.1967, 0.3742, 0.1602], ["O", 0.7634, 0.5874, 0.816], ["B", 0.5069, 0.6203, 0.0067], ["O", 0.6496, 0.9584, 0.431], ["O", 0.1452, 0.803, 0.2649], ["O", 0.9101, 0.0022, 0.1318], ["O", 0.167, 0.699, 0.6441], ["O", 0.9828, 0.4294, 0.4788], ["O", 0.6181, 0.2447, 0.5371], ["O", 0.886, 0.2399, 0.8887], ["O", 0.4547, 0.0967, 0.6011], ["O", 0.323, 0.6799, 0.4826], ["Si", 0.6498, 0.2234, 0.2059], ["Si", 0.4446, 0.2468, 0.8455], ["Si", 0.139, 0.0428, 0.4699], ["Si", 0.3958, 0.7894, 0.4426], ["O", 0.9796, 0.2296, 0.6905], ["O", 0.376, 0.8944, 0.531], ["B", 0.3406, 0.5674, 0.1365], ["Si", 0.5245, 0.8329, 0.9117], ["O", 0.4364, 0.2909, 0.3214], ["B", 0.4598, 0.3356, 0.4254], ["O", 0.1462, 0.0914, 0.3473], ["Si", 0.2248, 0.1407, 0.2491], ["O", 0.1144, 0.2942, 0.5582], ["O", 0.3512, 0.1118, 0.2696], ["O", 0.5892, 0.5614, 0.9507], ["B", 0.5891, 0.2663, 0.0077], ["Si", 0.8032, 0.0396, 0.2054], ["O", 0.2854, 0.8802, 0.1222], ["Si", 0.8574, 0.666, 0.1335], ["O", 0.0436, 0.1036, 0.5467], ["O", 0.7557, 0.4176, 0.9439], ["O", 0.0877, 0.9087, 0.0342], ["O", 0.6372, 0.1679, 0.9668], ["O", 0.4349, 0.5593, 0.0708], ["O", 0.7758, 0.63, 0.0338], ["O", 0.1918, 0.0799, 0.131], ["Si", 0.9827, 0.1789, 0.812], ["O", 0.7513, 0.1479, 0.157], ["O", 0.5395, 0.143, 0.2304], ["O", 0.9239, 0.7814, 0.1101], ["Si", 0.1986, 0.6428, 0.5224], ["Si", 0.3473, 0.0112, 0.5974], ["B", 0.7181, 0.9809, 0.3438], ["O", 0.7437, 0.772, 0.4519], ["O", 0.2943, 0.4688, 0.1728], ["O", 0.5519, 0.9562, 0.9746], ["Si", 0.4956, 0.2283, 0.5978], ["O", 0.6776, 0.6194, 0.6337], ["O", 0.8167, 0.8855, 0.7332], ["O", 0.3013, 0.9839, 0.7216], ["O", 0.9621, 0.454, 0.8924], ["Si", 0.6576, 0.3384, 0.4467]]}, "run_times": ["r²SCAN and HSE06 on the channel's crystal in our DFT code (4 atoms): 11 s on 16 vCPUs (Intel Xeon).", "melt, quench and vibrations of the glass with PET-MAD, 6 runs (116 atoms): 1,017 to 2,958 s each on 4 vCPUs (AMD EPYC, Intel Xeon).", "r²SCAN relaxation of the glass in our DFT code, 6 runs (116 atoms): 87 to 425 s each on 16 vCPUs (AMD EPYC, Intel Xeon).", "levels of the glass in our DFT code, once with HSE06 and twice with dielectric-dependent PBE0, 6 runs (116 atoms): 215 to 599 s each on 16 vCPUs (AMD EPYC, Intel Xeon).", "melt and quench of the insulator on the channel with PET-MAD, 10 runs (293 atoms): 1,166 to 1,856 s each on 16 vCPUs (AMD EPYC).", "r²SCAN relaxation of the stack in our DFT code, 10 runs (383 atoms): 202 to 1,067 s each on 16 vCPUs (AMD EPYC, Intel Xeon)."]}